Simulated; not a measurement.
{"formula": "Bi3SeBr7", "space_group": "P3m1", "property": "electric field gradients and quadrupole couplings", "method": {"name": "r²SCAN+rVV10", "program": "dft", "known_error": "In our tests on 74 crystals, 83 quadrupole couplings of various elements lay typically 10% from the measured ones, and within 25% four times in five, though small ones can be far off."}, "notes": ["The gradients are for atoms at rest. Vzz is the tensor's principal value of largest size. A coupling is the size of eQVzz/h, for the isotope's tabulated quadrupole moment Q (Stone, IAEA, INDC(NDS)-0833, 2021, and for Bi arXiv:2503.19488). A site's number counts its element's sites in the structure's order. The gradients are calculated with harder PAW data than usual, which can change the gradients at elements other than Bi by about a tenth.", "Spin–orbit coupling is left out, which can move the gradients at and beside Bi. In our tests it moved some heavy elements' by next to nothing, and Bi's in Bi₂Se₃ by over half.", "The remaining notes are on the crystal's structure and ground state.", "Without spin–orbit coupling, the gap in r²SCAN+rVV10 of a compound of Pb, Bi or Po can be far wider than the real one, as it is in PbTe and Bi₂Te₃.", "With spin–orbit coupling a gap in r²SCAN+rVV10 is usually too narrow, so it needn't be nearer the real one than the gap without."], "values": {"sites": {"Bi": {"Vzz_1e21_V_per_m2": -27.4, "asymmetry": 0.05, "Vzz_axis": "along its bonds to Br and Se", "isotope": "209Bi", "quadrupole_coupling_size_MHz": 280, "highest_NQR_line_MHz": 46.6}, "Se": {"Vzz_1e21_V_per_m2": 0.126, "asymmetry": 0.0}, "Br1": {"Vzz_1e21_V_per_m2": 1.82, "asymmetry": 0.0, "isotope": "79Br", "quadrupole_coupling_size_MHz": 13.5, "highest_NQR_line_MHz": 6.77}, "Br2": {"Vzz_1e21_V_per_m2": -25.5, "asymmetry": 0.23, "isotope": "79Br", "quadrupole_coupling_size_MHz": 190, "highest_NQR_line_MHz": 96.0}, "Br3": {"Vzz_1e21_V_per_m2": -24.8, "asymmetry": 0.23, "isotope": "79Br", "quadrupole_coupling_size_MHz": 185, "highest_NQR_line_MHz": 93.5}}}, "structure": {"cell": {"a": 8.219, "c": 6.372}, "sites": [["Bi", "3d", 0.1618, 0.8382, 0], ["Se", "1a", 0, 0, 0.2548], ["Br", "1b", "1/3", "2/3", 0.7138], ["Br", "3d", 0.5015, 0.4985, 0.249], ["Br", "3d", 0.8341, 0.1659, 0.7344]], "relaxed_in": "r²SCAN+rVV10", "starting_structure": "a calculated one, made by putting other elements into a structure from the Materials Project or the Crystallography Open Database and relaxing it with the learned potential PET-OMat"}, "ground_state": {"method": "r²SCAN+rVV10", "program": "dft", "energy_above_hull_meV_per_atom": 6, "magnetic_order": "none"}, "notes_on_the_results": {"notes": ["Among the atoms of Bi, Vzz lies along 3 different directions.", "By Löwdin's projections, Bi's p orbital along the axis of Vzz holds 0.75 electrons, and the two across it 0.67 each on average. These counts move charge from anions to cations, so they compare only between sites with like neighbours, and to about 0.03 electron. In our tests an imbalance of under 0.2 electron followed the gradient poorly."]}, "run_times": {"this_property": ["r²SCAN+rVV10 single point with electric field gradients (11 atoms, 150 k-points, 800 eV cutoff): 3.0 min on 4 vCPUs (Intel Xeon).", "r²SCAN+rVV10 single point (11 atoms, 150 k-points): 37 s on 4 vCPUs (Intel Xeon).", "Together these used 14 vCPU-minutes."]}}